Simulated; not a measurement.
{"material": "amorphous SiO₂/largely crystalline HfO₂ with an oxide layer of 50% Al and 50% Ti, at 3.6×10¹⁴ cations/cm²", "family": "thinner and thicker dipole layers between amorphous silica and largely crystalline hafnia", "design": {"dopant": "Al", "codopant": "Ti", "share": 50, "cations": 4}, "added_cations_1e14_per_cm2": {"Al": 1.81, "Ti": 1.81}, "method": "Learned potentials made this structure. NEP89 quenched the two films, and PET-MAD relaxed them, and then, with every mass set to 25 u, melted the middle of the stack at 5000 K, held it at 3200 K for 4.5 ps, cooled it to 1400 K in 9 ps and then to 100 K, and relaxed it. r²SCAN at 500 eV (PAW, Γ point, dipole correction) then relaxed it for up to 12 steps, towards 0.12 eV/Å. Atoms tagged 0 stayed where the potentials put them, and those tagged 2 moved as one body. The undoped stacks' and crystalline oxides' values were calculated beforehand in the DFT code, with the same PAW files. A threshold shift is the vacuum step of a blank, which is the same stack with a layer of HfO₂, less this stack's. The blank's layer has as many cations as this one. What HSE06 adds to the blank is taken from a blank with eight. No cell was tested for whether bonds still join the silica to the hafnia.", "check_against_measurements": "At this dose the method failed its check. With La, Al and Y, mean shifts from the blank were 0.165 V off, where predicting no shift gives 0.166, though the three came out in the measured order. From the stack with no layer, which wasn't the check's zero, they were 0.05 V off. The measured values were interpolated or scaled from other doses, and the other elements and quantities are unchecked at this one. Measured with Al alone, in other stacks: +40 mV for each 10¹⁴/cm² (Suarez-Segovia et al., IEEE Electron Device Letters), and +0.12 V for 0.56 nm of its oxide (Zheng et al., IEEE Transactions on Electron Devices, 2022). Measured with Ti alone, in other stacks: about +0.25 V for 1 nm of its oxide (Maeng et al., Applied Physics Letters 96, 082905, 2010).", "limits": "There is no silicon channel, gate metal or fixed charge, and the layer was put at the interface by hand. The potentials have no explicit long-range electrostatics. PET-MAD's energies favour large dipoles more than r²SCAN's do, so it probably exaggerates differences between layers. The slab's free faces can set its gap. The melt's height is fixed by an assumed volume for each oxide, which the added thickness mostly repeats.", "note": "This is one small glass. Its step scatters from glass to glass by 0.6 to 1.2 V, depending on the layer, so only the mean of many is a prediction. A state's shares are as the DFT code divides it among the atoms, and another division would give other shares.", "zero_of_the_shifts": "The blank only adds HfO₂ to HfO₂, which should shift nothing, yet its vacuum step lies 0.21 ± 0.05 V from that of the stack with no layer, for an unknown cause. So the zero of these shifts is unsure by about that much, and those from the blank were mostly more negative than the measured ones.", "threshold_shift_of_all_cells_V": {"mean": 0.027, "standard_error": 0.071, "cells": 127, "mean_from_the_stack_with_no_layer": 0.244}, "r2SCAN": {"vacuum_step_hafnia_less_silica_eV": -1.885, "slab_gap_eV": 3.767, "highest_filled_state_shares": {"Si": 0.0, "O": 0.94, "Hf": 0.02, "Ti": 0.01, "Al": 0.03}, "lowest_empty_state_shares": {"Si": 0.0, "O": 0.21, "Hf": 0.03, "Ti": 0.74, "Al": 0.01}, "threshold_shift_V": 0.625, "largest_force_left_eV_per_angstrom": 0.078, "dopants": {"Al": {"effective_coordination_number": 3.86, "oxygen_bond_angstrom": 1.784, "share_of_its_oxygens_on_Si": 0.0, "share_of_its_oxygens_on_Hf": 0.57}, "Ti": {"effective_coordination_number": 4.05, "oxygen_bond_angstrom": 1.843, "share_of_its_oxygens_on_Si": 0.22, "share_of_its_oxygens_on_Hf": 0.56}}, "Si_O_Si_bridges": 46, "oxygens_on_one_Si": 4, "O_O_bonds": 0}, "structure_from_the_learned_potentials": {"cell_angstrom": [10.5, 10.5, 28.0], "elements": "Si O Si O O O O O O Si O O O O Si Si O Si O Si O O O O Si O Si Si O O Si O O Si Si Si O O O Si O Si O O O Si Si Si Si O O O O O O O O O O O Si Si O O Si O O Si O O O O O O O Hf Hf O O Hf O O O Hf O O Hf O Hf O O Hf O Hf O O Hf Hf O O Hf O O Hf O O O O Hf Hf Hf O O O O O Hf O Hf O O O O O O O O Hf Hf O O O Hf Hf Hf O O O O O O Hf Hf O Ti O O O O O O Al Ti Al O", "tags": "00010100001101010001111001111001111101100101001000011001000111011110001111212111112121212121211111221211212122221112212222211211122122121222122211111111111", "positions_angstrom": [[9.522, 5.212, 6.615], [1.116, 10.161, 7.826], [8.882, 2.516, 6.608], [2.136, 9.456, 11.892], [2.77, 6.05, 5.783], [8.162, 3.22, 12.481], [8.828, 3.955, 5.831], [6.67, 3.954, 9.181], [2.35, 8.626, 5.9], [1.227, 9.735, 6.236], [0.093, 7.908, 12.661], [9.63, 5.413, 12.633], [7.623, 1.512, 6.341], [4.653, 8.144, 10.412], [9.323, 7.994, 6.555], [3.345, 4.41, 9.363], [2.025, 3.406, 5.52], [4.542, 7.228, 9.066], [2.175, 1.933, 7.571], [2.97, 0.177, 11.219], [8.312, 1.013, 11.029], [0.774, 1.79, 9.755], [2.448, 1.637, 11.726], [5.944, 7.46, 8.247], [6.15, 8.318, 6.867], [4.537, 10.466, 11.536], [9.304, 6.977, 12.333], [10.031, 7.972, 9.692], [2.828, 0.206, 9.601], [8.635, 5.38, 7.983], [1.447, 2.0, 6.114], [6.816, 9.534, 10.304], [6.083, 2.29, 11.084], [7.097, 8.496, 13.968], [9.417, 4.022, 11.858], [1.438, 2.68, 10.978], [1.71, 0.561, 5.393], [4.222, 3.08, 9.546], [5.964, 8.034, 15.008], [3.375, 7.465, 6.351], [9.518, 6.581, 5.772], [7.337, 1.895, 12.006], [7.717, 8.217, 6.447], [4.204, 5.749, 9.694], [3.365, 7.484, 7.976], [2.111, 4.739, 6.496], [1.501, 7.959, 11.817], [8.258, 4.146, 8.958], [6.875, 0.624, 7.507], [3.033, 4.495, 7.792], [9.944, 7.774, 8.061], [6.183, 8.9, 12.679], [0.269, 3.146, 11.986], [5.924, 9.937, 6.959], [8.842, 2.826, 8.206], [9.6, 9.487, 10.1], [4.935, 7.755, 5.896], [0.576, 4.932, 6.995], [10.242, 9.147, 5.866], [1.048, 7.706, 10.239], [8.208, 10.28, 9.973], [5.753, 2.689, 9.576], [5.98, 1.523, 8.5], [9.039, 7.103, 10.7], [5.546, 9.232, 11.248], [9.075, 4.304, 10.315], [8.095, 7.361, 13.332], [1.67, 0.915, 8.723], [10.326, 1.927, 6.236], [8.086, 10.448, 8.352], [2.086, 4.059, 10.347], [10.157, 6.154, 16.977], [6.98, 1.155, 16.632], [10.225, 9.029, 17.003], [1.456, 4.596, 22.603], [1.476, 5.015, 16.981], [8.461, 6.041, 21.073], [7.71, 8.883, 17.851], [3.124, 3.718, 16.464], [10.304, 7.575, 18.395], [6.747, 1.294, 13.372], [3.036, 3.764, 13.484], [6.704, 2.205, 20.597], [10.27, 2.316, 18.47], [1.449, 2.152, 22.54], [6.63, 5.938, 16.978], [3.204, 3.448, 22.179], [1.695, 8.79, 18.519], [6.706, 3.455, 22.183], [1.506, 3.512, 18.457], [4.959, 9.846, 22.599], [3.324, 2.364, 18.322], [10.202, 7.448, 20.582], [1.597, 10.207, 17.068], [8.523, 0.996, 18.881], [8.36, 3.522, 18.451], [8.539, 10.169, 16.634], [4.163, 7.765, 15.71], [6.709, 10.175, 20.786], [8.462, 9.853, 22.597], [6.696, 2.068, 18.481], [3.209, 4.919, 20.787], [8.024, 9.522, 14.84], [6.567, 7.364, 18.405], [10.205, 10.174, 20.776], [1.416, 6.263, 18.866], [3.204, 2.198, 20.591], [4.813, 8.331, 17.558], [4.959, 0.79, 21.077], [10.209, 8.702, 22.165], [1.456, 0.786, 21.064], [10.197, 2.202, 20.586], [3.093, 1.051, 16.941], [4.293, 5.867, 14.771], [8.46, 6.387, 18.852], [8.457, 2.16, 22.549], [4.959, 6.037, 21.076], [5.224, 3.445, 17.952], [3.21, 8.7, 22.169], [6.719, 7.453, 20.591], [3.212, 7.446, 20.587], [3.211, 10.171, 20.779], [4.953, 4.598, 22.607], [2.461, 6.81, 12.432], [10.227, 3.63, 16.588], [1.458, 7.405, 22.535], [1.38, 0.993, 18.919], [3.24, 7.471, 18.576], [8.468, 4.946, 17.112], [8.468, 7.409, 22.548], [6.708, 4.926, 20.794], [4.911, 6.315, 19.079], [8.456, 0.794, 21.071], [1.458, 6.032, 21.069], [5.174, 4.447, 16.153], [4.952, 2.155, 22.553], [4.984, 1.118, 18.999], [4.964, 7.406, 22.546], [8.458, 4.603, 22.604], [10.207, 4.92, 20.783], [7.21, 3.886, 15.754], [6.714, 8.703, 22.175], [10.204, 3.449, 22.175], [1.46, 9.846, 22.59], [2.726, 5.46, 13.742], [1.54, 1.938, 14.888], [1.477, 5.437, 14.997], [5.006, 2.751, 15.065], [2.648, 9.012, 15.802], [10.339, 1.014, 16.811], [3.14, 6.349, 16.948], [10.463, 2.238, 15.451], [7.078, 2.119, 14.995], [3.12, 2.68, 14.915], [8.863, 1.886, 14.862]]}, "structure_after_r2SCAN": {"cell_angstrom": [10.5, 10.5, 28.0], "elements": "Si O Si O O O O O O Si O O O O Si Si O Si O Si O O O O Si O Si Si O O Si O O Si Si Si O O O Si O Si O O O Si Si Si Si O O O O O O O O O O O Si Si O O Si O O Si O O O O O O O Hf Hf O O Hf O O O Hf O O Hf O Hf O O Hf O Hf O O Hf Hf O O Hf O O Hf O O O O Hf Hf Hf O O O O O Hf O Hf O O O O O O O O Hf Hf O O O Hf Hf Hf O O O O O O Hf Hf O Ti O O O O O O Al Ti Al O", "tags": "00010100001101010001111001111001111101100101001000011001000111011110001111212111112121212121211111221211212122221112212222211211122122121222122211111111111", "positions_angstrom": [[9.522, 5.212, 6.615], [1.116, 10.161, 7.826], [8.882, 2.516, 6.608], [2.203, 9.418, 11.888], [2.77, 6.05, 5.783], [8.137, 3.206, 12.464], [8.828, 3.955, 5.831], [6.67, 3.954, 9.181], [2.35, 8.626, 5.9], [1.227, 9.735, 6.236], [0.19, 7.829, 12.627], [9.623, 5.379, 12.637], [7.623, 1.512, 6.341], [4.679, 8.166, 10.391], [9.323, 7.994, 6.555], [3.336, 4.412, 9.364], [2.025, 3.406, 5.52], [4.542, 7.228, 9.066], [2.175, 1.933, 7.571], [2.991, 0.16, 11.198], [8.388, 1.102, 10.891], [0.767, 1.785, 9.747], [2.429, 1.599, 11.711], [5.944, 7.46, 8.247], [6.15, 8.318, 6.867], [4.565, 10.489, 11.503], [9.378, 6.944, 12.27], [10.094, 7.975, 9.671], [2.836, 0.202, 9.586], [8.635, 5.38, 7.983], [1.447, 2.0, 6.114], [6.899, 9.544, 10.418], [6.081, 2.282, 11.064], [7.135, 8.443, 13.909], [9.411, 3.995, 11.851], [1.434, 2.661, 10.974], [1.71, 0.561, 5.393], [4.216, 3.086, 9.541], [6.14, 7.84, 15.011], [3.375, 7.465, 6.351], [9.518, 6.581, 5.772], [7.376, 1.874, 11.905], [7.717, 8.217, 6.447], [4.194, 5.754, 9.702], [3.365, 7.484, 7.976], [2.111, 4.739, 6.496], [1.584, 7.92, 11.766], [8.258, 4.146, 8.958], [6.875, 0.624, 7.507], [3.033, 4.495, 7.792], [9.944, 7.774, 8.061], [6.06, 8.823, 12.732], [0.263, 3.118, 11.992], [5.924, 9.937, 6.959], [8.842, 2.826, 8.206], [9.646, 9.48, 10.103], [4.935, 7.755, 5.896], [0.576, 4.932, 6.995], [10.242, 9.147, 5.866], [1.12, 7.714, 10.19], [8.262, 10.28, 9.958], [5.745, 2.694, 9.562], [5.98, 1.523, 8.5], [9.135, 7.057, 10.647], [5.56, 9.234, 11.26], [9.085, 4.287, 10.312], [8.133, 7.39, 13.176], [1.67, 0.915, 8.723], [10.326, 1.927, 6.236], [8.086, 10.448, 8.352], [2.08, 4.049, 10.354], [10.269, 5.99, 16.751], [7.08, 1.002, 16.449], [10.324, 8.868, 16.832], [1.556, 4.384, 22.382], [1.588, 4.841, 16.76], [8.561, 5.829, 20.852], [7.836, 8.666, 17.711], [3.271, 3.58, 16.274], [10.398, 7.381, 18.18], [6.855, 1.106, 13.208], [3.226, 3.658, 13.264], [6.804, 1.994, 20.376], [10.404, 2.135, 18.248], [1.55, 1.941, 22.32], [6.75, 5.724, 16.792], [3.305, 3.236, 21.959], [1.803, 8.599, 18.298], [6.806, 3.243, 21.963], [1.625, 3.318, 18.238], [5.059, 9.635, 22.379], [3.46, 2.191, 18.098], [10.303, 7.236, 20.361], [1.692, 10.034, 16.866], [8.634, 0.763, 18.624], [8.485, 3.314, 18.245], [8.643, 10.028, 16.57], [4.257, 7.64, 15.512], [6.809, 9.963, 20.566], [8.562, 9.641, 22.377], [6.794, 1.898, 18.269], [3.309, 4.707, 20.567], [8.066, 9.482, 14.749], [6.654, 7.153, 18.19], [10.306, 9.962, 20.555], [1.515, 6.06, 18.659], [3.304, 1.986, 20.371], [4.9, 8.155, 17.386], [5.059, 0.578, 20.857], [10.309, 8.49, 21.945], [1.557, 0.575, 20.844], [10.298, 1.99, 20.365], [3.185, 0.894, 16.733], [4.427, 5.731, 14.598], [8.571, 6.164, 18.641], [8.557, 1.948, 22.328], [5.059, 5.826, 20.856], [5.353, 3.264, 17.74], [3.311, 8.489, 21.949], [6.819, 7.242, 20.37], [3.313, 7.235, 20.366], [3.311, 9.959, 20.558], [5.053, 4.387, 22.387], [2.573, 6.77, 12.328], [10.348, 3.462, 16.389], [1.559, 7.193, 22.314], [1.466, 0.784, 18.709], [3.332, 7.285, 18.366], [8.598, 4.751, 16.916], [8.569, 7.198, 22.327], [6.808, 4.714, 20.573], [4.996, 6.096, 18.853], [8.557, 0.582, 20.85], [1.558, 5.821, 20.848], [5.324, 4.293, 15.938], [5.052, 1.944, 22.333], [5.093, 0.928, 18.78], [5.064, 7.194, 22.325], [8.558, 4.392, 22.384], [10.308, 4.708, 20.563], [7.343, 3.713, 15.558], [6.814, 8.491, 21.955], [10.305, 3.238, 21.955], [1.56, 9.635, 22.37], [2.87, 5.34, 13.551], [1.682, 1.85, 14.675], [1.598, 5.224, 14.773], [5.133, 2.601, 14.865], [2.756, 8.894, 15.576], [10.472, 0.857, 16.578], [3.175, 6.243, 16.698], [10.595, 2.087, 15.221], [7.213, 1.943, 14.813], [3.262, 2.572, 14.695], [8.993, 1.765, 14.651]]}, "run_times": ["melt and quench of 2 cells with the learned potential PET-MAD, 64 runs (155 atoms): 1,878 to 4,129 s each on 4 vCPUs (AMD EPYC, Intel Xeon).", "r²SCAN relaxation, 128 runs (155 atoms): 105 to 705 s each on 16 vCPUs (AMD EPYC, Intel Xeon).", "HSE06 single point, 4 runs (155 atoms): 358 to 824 s each on 16 vCPUs (AMD EPYC, Intel Xeon)."]}